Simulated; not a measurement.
{"formula": "KCr3(SO4)2(OH)6", "space_group": "R-3m", "property": "orbital make-up of the electronic states", "method": {"name": "r²SCAN+U (U = 1 eV on Cr), with Löwdin's projections of the states", "program": "our DFT code", "known_error": "In our tests on eleven compounds of Cr to Ni, VASP's U, which acts on other orbitals than our DFT code's, gave the d states 1 to 9 points more of the valence edge, in one made the lowest empty state another band's, and moved the d states' centre up by up to 0.4 eV and the anion's p down by up to 0.6 in the five where those were compared, while another choice of orbitals often changes a share by 10 to 60% of itself."}, "notes": ["Our DFT code projects the states on free atoms' orbitals, made orthogonal by Löwdin's method, and our own script averages over energy, so counts and shares are approximate.", "A shell's centre is the mean energy of the middle 80% of its filled states, over all its element's atoms, and its marks are the means around their 10% and 90% points. Its count includes its share of the bonds, so a formally empty shell has one too.", "What a shell has below the lowest energy that is counted, as in the 2s bands of N, O and F, is left out, so its count can be short.", "Energies are from the valence-band top, and states are counted down to −12 eV, or −17 for K 3p. A shell may have gaps between its marks, so its centre is a mean and needn't be a level. Weight in a distant band can pull a mark far out, and the centre too.", "The U lowers the filled states of the shell that it acts on and raises the empty ones, so these figures depend on its size.", "The shares of the highest filled and the lowest empty state are means over any states that are degenerate with them. Those within 0.3 eV can differ, since a flatter band nearby can outweigh that state.", "The rest of the states lies in shells that aren't named, such as most elements' outer s, or in no orbital, as between the atoms. Most metals' empty p shells aren't projected on, so their neighbours' counts and shares take in part of that weight.", "The remaining notes are on the crystal's structure and ground state.", "In our tests on oxides, the gap in r²SCAN with a U missed measured ones by 0.5 eV on average, and was about as often too wide as too narrow.", "r²SCAN+U can choose the wrong magnetic order, or give one to a crystal that really has none."], "caution": "The crystal's structure or ground state is in some doubt; see the notes after the results.", "structure": {"cell": {"a": 7.244, "c": 17.184}, "sites": [["K", "3a", 0, 0, 0], ["Cr", "9d", 0.5, 0, 0.5], ["H", "18h", 0.1358, 0.8642, 0.5557], ["S", "6c", 0, 0, 0.3055], ["O", "6c", 0, 0, 0.3904], ["O", "18h", 0.1119, 0.8881, 0.7232], ["O", "18h", 0.1277, 0.8723, 0.1354]], "relaxed_in": "r²SCAN+U (U = 1 eV on Cr)", "starting_structure": "a calculated one from the Materials Project"}, "values": {"filled_shells": {"K 3p": {"electrons_per_atom": 6.0, "centre_eV": -11.67, "lower_mark_eV": -11.7, "upper_mark_eV": -11.4}, "Cr 3d": {"electrons_per_atom": 4.0, "centre_eV": -2.49, "lower_mark_eV": -6.1, "upper_mark_eV": -0.5}, "H 1s": {"electrons_per_atom": 0.3, "centre_eV": -6.75, "lower_mark_eV": -8.0, "upper_mark_eV": -4.5}, "S 3p": {"electrons_per_atom": 1.2, "centre_eV": -7.76, "lower_mark_eV": -8.4, "upper_mark_eV": -4.8}, "O 2p": {"electrons_per_atom": 5.0, "centre_eV": -4.25, "lower_mark_eV": -7.9, "upper_mark_eV": -1.8}}, "shares_within_0.3_eV_of_the_valence_band_top_percent": {"Cr 3d": 52, "O 2p": 43, "H 1s": 1, "the rest": 4}, "shares_within_0.3_eV_of_the_conduction_band_bottom_percent": {"Cr 3d": 73, "O 2p": 13, "S 3p": 2, "the rest": 12}, "shares_of_the_highest_filled_state_percent": {"Cr 3d": 51, "O 2p": 45, "the rest": 4}, "shares_of_the_lowest_empty_state_percent": {"Cr 3d": 74, "O 2p": 9, "S 3p": 2, "H 1s": 1, "the rest": 14}, "other_spins_edge_below_the_valence_band_top_eV": 0.4, "other_spins_edge_above_the_conduction_band_bottom_eV": 0.22, "top_and_bottom_have_opposite_spins": false}, "ground_state": {"method": "r²SCAN+U", "program": "our DFT code", "energy_above_hull_meV_per_atom": 0, "magnetic_order": "ferrimagnetic", "kind_of_order_is_decided_in_this_method": false}, "notes_on_the_results": {"notes": ["The highest energy at which K 3p holds most of the states is −11.63 eV, and the next band begins 0.75 eV above that.", "The remaining notes are on the crystal's structure and ground state.", "The magnetic order is undecided, since the lowest states are too close to rank with confidence.", "The gap depends on the order: in r²SCAN+U and on the same k-points, another state, with opposed spins and no net moment, has a gap that is 0.29 eV wider."]}, "run_times": {"this_property": ["Our DFT code, r²SCAN+U single point with density of states (26 atoms, 5×5×5 k-mesh, 10×10×10 k-mesh for the density of states, spin-polarised): 94 s on 16 vCPUs (AMD EPYC)."]}}